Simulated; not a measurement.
{"formula": "MnNbF6", "space_group": "Fm-3m", "property": "vacancy", "of": {"defect": "Mn vacancy", "charge": 0}, "method": {"name": "r²SCAN+U (U = 1.7 eV on Mn) supercell, relaxed in a fixed cell", "program": "dft", "known_error": ""}, "notes": ["It is in an antiferromagnetic supercell of 64 atoms that repeats every 11.6 Å.", "With a U, the energy of elemental Mn has a shift that is fitted to measured formation enthalpies.", "In the compound the chemical potential of Mn is at most its element's, and wherever it is lower, the vacancy costs less by as much.", "Only the neutral defect was calculated, though in a crystal with a gap a charged one may cost less.", "The remaining notes are on the crystal's structure and ground state.", "r²SCAN+U can choose the wrong magnetic order, or give one to a crystal that really has none."], "caution": "Some of these results are doubtful; see the notes after them.", "structure": {"cell": {"a": 8.183}, "sites": [["Mn", "4a", 0, 0, 0], ["Nb", "4b", 0.5, 0.5, 0.5], ["F", "24e", 0.2576, 0, 0]], "relaxed_in": "r²SCAN+U (U = 1.7 eV on Mn)", "starting_structure": "a calculated one from the Materials Cloud three-dimensional crystals database, as copied in the data set Massive Atomic Diversity"}, "values": {"formation_energy_with_its_atom_put_in_its_element_eV": 1.21, "element_as": "Mn's fitted energy", "change_of_net_moment_muB": 5.0}, "ground_state": {"method": "r²SCAN+U", "program": "dft", "energy_above_hull_meV_per_atom": 7, "magnetic_order": "antiferromagnetic"}, "notes_on_the_results": {"notes": ["Those differ slightly, which adds to the error of any difference between the runs, and can by itself fail a check.", "Relaxing moves the nearest atoms: 6 F by 0.14 Å outwards on average.", "The crystal's gap in r²SCAN+U is 0.68 eV, and the vacancy leaves 2.0 empty states about 0.1 eV above the valence band.", "If Mn's charge in the crystal is +2, as was assumed, its vacancy leaves two holes. A U can hold them on single atoms, so relaxations were started with them on chosen atoms, and with none chosen. In the lowest, no single atom with a U takes up much of them. Every start ended in that state. No start put a lone hole on a single anion. Other placements may be lower.", "The vacancy is set against the supercell relaxed without it, which lies 0.04 eV under the undistorted crystal. A learned potential (PET-OMat) finds the crystal itself ready to distort, as DFT does, so DFT started from the undistorted crystal. There was no general search for other minima, and one may be lower. Four further starting structures for DFT had a new bond between two of the vacancy's anions, or one anion moved into the empty site. One of the first kind gave the lowest form, though those anions moved apart again. Its lead over the other forms may include the crystal's own gain. Also relaxed: the same site from a starting structure with bonded anions, 0.24 eV higher (its largest move is F's 0.15 Å); the same site from the undistorted crystal, 0.67 eV higher (its largest move is F's 0.11 Å and its highest filled level lies about 0.2 eV above the valence band).", "The remaining notes are on the crystal's structure and ground state.", "The crystal lies 7 meV per atom above another structure of this formula, a measured one (COD 1507759) in space group R-3.", "In its magnetic order, a distortion strains the crystal by up to 0.2% and shifts atoms by up to 0.05 Å, which is averaged out in the structure that is given.", "The crystal has moments on Nb, which has no U, and in our tests on such compounds the gap in r²SCAN+U was typically a third of HSE06's."]}, "run_times": {"this_property": ["The learned potential PET-OMat, relaxations of a supercell with a vacancy (63 atoms, 1 defect position): 98 s on 16 vCPUs (AMD EPYC).", "r²SCAN+U relaxation in a fixed cell, 15 runs (2×2×2 k-mesh, spin-polarised): from 48 s (63 atoms, 8 steps) to 7.7 min (63 atoms, 23 steps) on 16 vCPUs (AMD EPYC), summing to 46 min.", "r²SCAN+U single point (16 atoms, 32 k-points, spin-polarised): 15 s on 4 vCPUs (Intel Xeon).", "r²SCAN+U single point, 3 runs (spin-polarised): from 11 s (16 atoms, 300 k-points) to 7.3 min (63 atoms, 75 k-points) on 16 vCPUs (AMD EPYC), summing to 13 min.", "r²SCAN+U relaxation in a fixed cell, with its SCF unconverged (63 atoms, 2×2×2 k-mesh, spin-polarised): 7.0 min on 16 vCPUs (AMD EPYC).", "r²SCAN+U relaxation in a fixed cell (63 atoms, 2×2×2 k-mesh, spin-polarised, 15 steps): 1.9 h on 32 vCPUs (AMD EPYC).", "Together these used 78 vCPU-hours.", "Its runs, timed or not, include those on the perfect crystal, but not any shared ones behind its element's energy."]}}